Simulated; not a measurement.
{"formula": "TaCo2B2", "space_group": "I4/mmm", "property": "plasma frequency and Fermi velocity", "method": {"name": "r²SCAN", "program": "The DFT code and BoltzTraP2 26.3.1", "known_error": "In our tests on 28 metals, its plasma frequencies missed the measured ones by 13% in the median and were mostly too high, most of all in the magnets Fe and FeSn, at 1.7 and 2.6 times the measured."}, "notes": ["BoltzTraP2 interpolated the bands from 387 irreducible k-points. The sums over the Fermi surface are at 300 K, without spin–orbit coupling. The plasma frequency is Drude's, unscreened. All electrons are taken to have one mean free path λ, which isn't calculated. Correlations that make electrons heavier are left out.", "The remaining notes are on the crystal's structure and ground state.", "r²SCAN puts the magnetic metals Cr, Fe and Co too low in energy beside many of their compounds, so one that has been made can seem unstable, most of all where that element is among its competing phases."], "values": {"plasma_frequency_eV": 5.5, "rms_fermi_velocity_1e5_m_per_s": 4.75, "resistivity_times_mean_free_path_1e-16_ohm_m2": 8.42, "lowest_plasma_frequency_eV": 4.45, "highest_plasma_frequency_eV": 7.16, "resistivity_times_mean_free_path_along_best_axis_1e-16_ohm_m2": 5.54, "resistivity_times_mean_free_path_along_worst_axis_1e-16_ohm_m2": 11.4}, "structure": {"cell": {"a": 3.354, "c": 8.42}, "sites": [["Ta", "2a", 0, 0, 0], ["Co", "4d", 0, 0.5, 0.25], ["B", "4e", 0, 0, 0.3911]], "relaxed_in": "r²SCAN", "starting_structure": "a calculated one, made by putting other elements into a structure from the Materials Project or the Crystallography Open Database and relaxing it with the learned potential PET-OMat"}, "ground_state": {"method": "r²SCAN", "program": "dft", "energy_above_hull_meV_per_atom": 4, "magnetic_order": "none"}, "notes_on_the_results": {"notes": ["The plasma frequency is 4.45 eV in the ab plane and 7.16 along c, with a root mean square of 5.50. On their own k-mesh, these sums have 0.49 states per eV and atom at the Fermi level.", "The resistivity times λ is 11.4 × 10⁻¹⁶ Ω m² in the ab plane and 5.54 along c, with a harmonic mean of 8.42."]}, "run_times": {"this_property": ["r²SCAN single point with band energies, 3 runs (5 atoms, 864 k-points): from 8 s (bands at 153 k-points) to 9 s (bands at 387 k-points) on 4 vCPUs (AMD EPYC), summing to 25 s.", "BoltzTraP2, band interpolation and Boltzmann transport, 2 runs (5 atoms, 5 bands): 12 s (153 irreducible k-points) and 12 s (387 irreducible k-points) on 4 vCPUs (Intel Xeon).", "Together these used 3.3 vCPU-minutes."]}}